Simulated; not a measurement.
{"formula": "CaAgScS3", "space_group": "P2_1/m", "property": "lattice thermal conductivity", "of": {"temperature_K": 600}, "method": {"name": "the phonons' Boltzmann equation with three-phonon, four-phonon and isotope scattering, and wave-like tunnelling between branches, on forces from r²SCAN", "program": "The DFT code, phono3py 4.13 and FourPhonon 1.3, with our own scripts for the force constants", "known_error": "In our tests near 300 K, some in PBEsol, crystals that were too anharmonic for this method or had imaginary modes came out at 0.3 to 4 times the measured value."}, "notes": ["The crystal is taken as perfectly ordered, and any mixing of its elements on one kind of site, as in a solid solution, would usually lower the conductivity, and greatly if their masses differ widely.", "An element's sites are numbered in the order in which the structure lists them.", "Wavevectors q are in the reciprocal axes of the conventional cell.", "The remaining notes are on the crystal's structure and ground state.", "r²SCAN puts Cu's and Ag's filled d levels too high, so such a compound's gap is typically 0.6 to 1.1 eV too narrow, and can close."], "caution": "Some of these results are doubtful; see the notes after them.", "values": {"conductivity_W_per_m_K": null}, "structure": {"cell": {"a": 7.275, "b": 3.821, "c": 9.247, "beta": 106.5}, "sites": [["Ag", "2e", 0.112, 0.25, 0.0909], ["Ca", "2e", 0.26, 0.25, 0.7899], ["Sc", "2e", 0.6886, 0.25, 0.6536], ["S", "2e", 0.0659, 0.25, 0.3445], ["S", "2e", 0.567, 0.25, 0.3654], ["S", "2e", 0.6905, 0.25, 0.9583]], "relaxed_in": "r²SCAN", "starting_structure": "a calculated one from the Open Quantum Materials Database"}, "ground_state": {"method": "r²SCAN", "program": "dft", "energy_above_hull_meV_per_atom": 80, "magnetic_order": "none"}, "notes_on_the_results": {"notes": ["The conductivity isn't settled, since at 600 K the calculated widths of its phonons are on average 27.3% of their frequencies, counting none as over 100%, and we trust this perturbation theory only up to 8%. Without four-phonon scattering, whose calculated rates are unsure once they are so high, the mean width would be 17.5%. The fitted force constants give no imaginary phonon.", "The solution itself came to 0.58 W/(m K), as a mean over directions. That and the figures below may be far off, and count as no values. In our tests, crystals that were too anharmonic mostly came out at 0.4 to 0.9 times their measured conductivities, but CuI at 4 times. The force constants were fitted to the forces in 118 randomly displaced supercells, with Born charges found by perturbation theory with r²SCAN.", "By direction, the solution came to 0.50 W/(m K) along a, 0.75 along b and 0.47 along c, and its principal values are 0.46, 0.54 and 0.75. The lowest lies 28° from c.", "The heat capacity is 1.98 MJ/(m³ K). In displacements as large as classical thermal motion's, the cubic forces are 29% of the harmonic ones. The strongest bonds set that figure, which says little of a loosely held atom. Over all the modes, most of which carry little heat, the phonons' widths are on average 27.3% of their frequencies, and would be 17.5% without four-phonon scattering. Four-phonon collisions make 33% of the scattering of those that carry the heat.", "Half of the heat is carried by phonons below 58 cm⁻¹, and nine tenths below 264, in a spectrum that reaches 349. Half is carried by free paths of over 0.63 nm, in modes that hold 1.4% of the heat capacity. Half is carried by phonons that are faster than 2.2 km/s, and half by those that live longer than 0.36 ps. These medians follow whichever modes still carry the heat, so more scattering can raise them.", "By frequency, in steps of 50 cm⁻¹ from zero, the shares of the heat are 48, 11, 13, 10, 7, 5 and 6%. By branch, counted from the lowest at each wavevector, the first 6 carry 12, 24, 14, 2, 3 and 2%, and the other 30 together 44%.", "These are the 8 modes with the largest shares of the heat on this mesh of 735 wavevectors, each with its number of equivalent wavevectors, its frequency, speed and lifetime, and their joint share: branch 2 at q = (0, 0, 1/7), ×2, 16 cm⁻¹, 3.0 km/s, 17 ps, 5.4%; branch 3 at q = (0, 0, 1/7), ×2, 24 cm⁻¹, 4.6 km/s, 6.7 ps, 5.2%; branch 3 at q = (0, 1/15, 0), ×2, 32 cm⁻¹, 4.9 km/s, 2.6 ps, 2.6%; branch 2 at q = (1/7, 1/15, 0), ×4, 25 cm⁻¹, 2.6 km/s, 5.1 ps, 2.6%; branch 1 at q = (1/7, 0, 0), ×2, 19 cm⁻¹, 2.7 km/s, 6.7 ps, 2.3%; branch 2 at q = (1/7, 0, 0), ×2, 20 cm⁻¹, 2.8 km/s, 5.6 ps, 2.2%; branch 2 at q = (0, 1/15, 1/7), ×4, 22 cm⁻¹, 2.6 km/s, 4.5 ps, 2.2%; branch 2 at q = (0, 1/15, 0), ×2, 18 cm⁻¹, 3.0 km/s, 5.2 ps, 1.9%. The modes nearest Γ also stand for the longer waves that the mesh misses, so their shares, and those of the lowest frequencies, depend on the mesh. The four-phonon rates are sampled at random, so the lifetime and share of a mode that is scattered mostly that way can be far off.", "It would be 23% higher without four-phonon scattering, the same with one isotope of each element, and the same by relaxation times. Tunnelling between modes gives 67% of it, or 0.39 W/(m K), which is left out of the shares of the heat above. Our own correction for the longest sound waves, which phono3py's mesh samples poorly, gives 4% of the conductivity. In grains of 100 nm, whose walls scatter every phonon, it is 0.57 W/(m K), or 98% as much. That includes 0.39 W/(m K) of tunnelling, which was calculated again with the walls' scattering added to the modes' widths. Of the heat in those grains, tunnelling aside, half is carried below 79 cm⁻¹ and nine tenths below 272, and the lowest three branches carry 45%. With tunnelling, the conductivity within such a grain is 0.49 W/(m K) along a, 0.74 along b and 0.45 along c. Tunnelling isn't calculated again for the mean values without four-phonon scattering and with one isotope of each element, but is held at 0.39 W/(m K).", "By the fitted force constants, the lowest optical mode at Γ is 45 cm⁻¹, with 47% of its kinetic energy on Ag, 26% on S (10% on S3) and 18% on Ca; and the lowest mode of the waves that double the cell, at q = (0, 1/2, 0), is 16 cm⁻¹, with 89% of its kinetic energy on Ag. Under 40 cm⁻¹ the fit can be off by tens of cm⁻¹, and can hide a weak instability. A mode can be low because its atoms are heavy, so these shares needn't show which atom is held most loosely.", "At 600 K its phonons are strongly damped. Heat then also shifts their frequencies, which is left out, and can change the value by a third or more.", "A separate calculation of its harmonic spectrum, by frozen waves, found no imaginary mode at its own wavevectors."]}, "run_times": {"this_property": ["Drawing of randomly displaced supercells: 1 s on 4 vCPUs (Intel Xeon).", "r²SCAN single point, 98 runs: from 6 s (48 atoms, 2×2×2 k-mesh) to 39 s (60 atoms, 2×2×2 k-mesh) on 16 vCPUs, summing to 21 min.", "r²SCAN single point, 24 runs (36 atoms): from 27 s (2×2×2 k-mesh) to 44 s (10 k-points) on 4 vCPUs (Intel Xeon), summing to 13 min.", "r²SCAN DFPT permittivity and Born charges with their ground state (12 atoms, 96 k-points, further k-points of its own for the field's response): 67 s on 16 vCPUs (AMD EPYC).", "phono3py and FourPhonon, phonon Boltzmann transport with three-phonon scattering and randomly sampled four-phonon processes, after a fit of force constants to given forces (12 atoms, 735 three-phonon q-points): 4.8 min on 16 vCPUs (AMD EPYC).", "Together these used 8.1 vCPU-hours."]}}